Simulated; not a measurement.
{"formula": "TaMn2Pd8", "space_group": "C2/m", "property": "magnetic ground state among collinear orders", "method": {"name": "r²SCAN", "program": "dft", "known_error": "On metals of V to Ni other than oxides and halides in our tests, it told rightly whether a magnet has a net moment or is an antiferromagnet in 82 of 96, made strong magnets' net moments 14% too large on average, and gave moments to 13 of 22 that have no magnetic order. Its competing phases and elements may have used any of our builds. Put on one zero, their energies agreed within 0.13 meV per atom in nine of ten, but about one magnetic run in fifty ended in another state."}, "notes": ["The moments are spins alone, and a site's is that within a sphere whose radius is about 0.4 of its atom's shortest bond.", "A label such as Pd1 counts that element's sites, in the structure's order.", "The values with spin–orbit coupling rest on a further run, with no atom moved and the spins started along c. All the others leave it out.", "Plain r²SCAN's moments in the antiferromagnetic metals that we tested were about right where the measured ones are large, but 1 to 2 μB too high where those are about 2 μB or less. Plain r²SCAN also gives moments, small or large, to many metals that have no magnetic order."], "caution": "Some of these results are doubtful; see the notes after them.", "structure": {"cell": {"a": 14.024, "b": 3.959, "c": 6.2, "beta": 106.19}, "sites": [["Ta", "2a", 0, 0, 0], ["Mn", "4i", 0.2765, 0, 0.3569], ["Pd", "4i", 0.0951, 0, 0.4509], ["Pd", "4i", 0.1806, 0, 0.9176], ["Pd", "4i", 0.3626, 0, 0.8164], ["Pd", "4i", 0.4562, 0, 0.2711]], "relaxed_in": "r²SCAN", "starting_structure": "a calculated one from the Alexandria database"}, "values": {"magnetic_order": "antiferromagnetic", "kind_of_order_is_decided_in_this_method": true, "net_moment_μB_per_formula_unit": 0.0, "site_moments_μB": {"Ta": [0.08, -0.08], "Mn": [4.14, -4.14], "Pd1": [0.03, -0.03], "Pd3": [0.04, -0.04]}, "with_spin_orbit": {"sizes_of_spin_moments_μB": {"Mn": 4.13}}, "without_it_on_the_same_k_points": {"sizes_of_spin_moments_μB": {"Mn": 4.14}}, "list_of_orders": [{"order": "spins opposed in all of the Mn–Mn pairs at 2.95 Å, none at 4.66 Å and none at 5.99 Å", "energy_meV_per_magnetic_atom": -53}, {"order": "the ground state's order (spins opposed in all of the Mn–Mn pairs at 2.95 Å, all at 4.66 Å and none at 5.99 Å)", "energy_meV_per_magnetic_atom": -50}, {"order": "spins opposed in all of the Mn–Mn pairs at 2.95 Å, none at 4.66 Å and all at 5.99 Å", "energy_meV_per_magnetic_atom": -35}, {"order": "spins opposed in all of the Mn–Mn pairs at 2.95 Å, all at 4.66 Å and all at 5.99 Å", "energy_meV_per_magnetic_atom": -35}, {"order": "parallel spins", "energy_meV_per_magnetic_atom": 0}]}, "ground_state": {"method": "r²SCAN", "program": "dft", "energy_above_hull_meV_per_atom": 60}, "notes_on_the_results": {"notes": ["By their coarse meshes of k-points, the list's energies can be several meV off.", "Spins are opposed in all of the Mn–Mn pairs at 2.89 Å and in none at 3.96 Å. The spins form alternating (010) layers, 2.0 Å apart.", "This is the lowest state found from 12 collinear starts. The list's distances and energies, per Mn, are from rougher runs with fewer k-points, on the structure relaxed from parallel spins. With the two compared states relaxed and with the full k-points, this state lies 59 meV per Mn below parallel spins. The order that is lowest in the list ends 0.8 meV per Mn above this one. The list leaves out further states, from −11.2 up."]}}